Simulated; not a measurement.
{"formula": "Ge4TeSe3", "space_group": "Pmn2_1", "property": "relaxed structure and formation energy", "method": {"name": "r²SCAN+rVV10", "program": "dft", "known_error": "On compounds with a large volume per atom in our tests, it missed measured formation enthalpies by 0.06 eV per atom and volumes by 1.7% on average. Its competing phases and elements may have used one too. Put on one zero, their energies agreed within 0.13 meV per atom in nine of ten, but about one magnetic run in fifty ended in another state."}, "notes": ["The values with spin–orbit coupling rest on a further run, with no atom moved. All the others leave it out.", "The hull is built from a list of measured and predicted phases of these elements, in the same method. Most of those were relaxed by a learned potential and then loosely by DFT, which in a few left the potential's cell as it was.", "A label such as Ge1 counts that element's sites, in the structure's order.", "The formation energy is relative to diamond Ge, trigonal Te and trigonal Se.", "Our list of phases has no other structure of this formula, so none was compared.", "Without spin–orbit coupling, a narrow gap in r²SCAN+rVV10 of a compound of Sb, Te, Hg or Tl can be too wide as well as too narrow."], "caution": "Some of these results are doubtful; see the notes after them.", "structure": {"cell": {"a": 11.43, "b": 5.817, "c": 5.823}, "sites": [["Ge", "2a", 0, 0.2087, 0], ["Ge", "2a", 0, 0.7597, 0.4687], ["Ge", "4b", 0.2452, 0.712, 0.9689], ["Te", "2a", 0, 0.2449, 0.5223], ["Se", "2a", 0, 0.7632, 0.0276], ["Se", "4b", 0.2495, 0.2698, 0.0242]], "relaxed_in": "r²SCAN+rVV10", "before_relaxation": {"source": "a calculated one from the Alexandria database", "space_group": "Pmn2_1", "cell": {"a": 11.528, "b": 5.883, "c": 5.914}, "sites": [["Ge", "2a", 0, 0.2121, 0], ["Ge", "2a", 0, 0.7543, 0.4672], ["Ge", "4b", 0.2441, 0.7122, 0.9672], ["Te", "2a", 0, 0.2459, 0.523], ["Se", "2a", 0, 0.7604, 0.0275], ["Se", "4b", 0.2495, 0.268, 0.0236]]}}, "values": {"formation_energy_eV_per_atom": -0.13, "energy_above_hull_meV_per_atom": 69, "cohesive_energy_eV_per_atom": 3.49, "band_gap_eV": 0.67, "gap_is_direct": false, "least_direct_gap_eV": 0.77, "density_g_per_cm3": 5.62, "volume_Å3_per_atom": 24.2, "magnetic_order": "none", "formation_energy_with_spin_orbit_eV_per_atom": -0.126, "band_gap_with_spin_orbit_eV": 0.62, "least_direct_gap_with_spin_orbit_eV": 0.72, "dimensions_of_bonding": 3, "is_polar": true, "nearest_neighbours_Å": {"Ge–Se": 2.57, "Ge–Te": 2.79}, "neighbours": {"Ge1": "4 Se (1 at 2.60, 2 at 2.88 and 1 at 3.23 Å) and 2 Te at 2.79 and 3.05 Å", "Ge2": "4 Se (1 at 2.57, 2 at 2.89 and 1 at 3.25 Å) and 2 Te at 2.84 and 3.01 Å", "Ge3": "5 Se (3 at 2.59 to 2.84 and 2 at 3.24 to 3.26 Å) and 1 Te at 2.94 Å", "Te": "6 Ge at 2.79 to 3.05 Å", "Se1": "6 Ge (4 at 2.57 to 2.84 and 2 at 3.23 to 3.25 Å)", "Se2": "6 Ge (4 at 2.59 to 2.89 and 2 at 3.24 to 3.26 Å)"}, "shortest_distances_of_other_pairs_Å": {"Ge–Ge": 3.78}, "lowest_mixture_of_other_formulas": [{"formula": "GeSe", "space_group": "R-3m", "share_of_atoms": 0.75, "formation_energy_eV_per_atom": -0.242, "structure_is_from": "Alexandria"}, {"formula": "GeTe", "space_group": "R-3m", "share_of_atoms": 0.25, "formation_energy_eV_per_atom": -0.069, "structure_is_from": "Alexandria"}], "energy_above_that_mixture_meV_per_atom": 69}, "notes_on_the_results": {"notes": ["A learned potential took the relaxation's first steps, and DFT finished it. Its relaxation looked for no distortion of lower symmetry, except any that an order of spins or orbitals brings. A separate calculation of its harmonic phonons, in the same method, gave an imaginary mode. That may mean that the crystal would distort at 0 K. These values are for the structure as given.", "With a gap as narrow as this crystal's, r²SCAN+rVV10 can put the wrong valley lowest, as it does in Ge.", "Through their 2 Te and 4 Se, Ge1 and Ge2 each share edges with 12 Ge, and corners with 6 Ge (Ge–Se/Te–Ge 166 to 179°). Through its 1 Te and 5 Se, Ge3 shares edges with 12 Ge, and corners with 6 Ge (Ge–Se/Te–Ge 162 to 175°).", "The GeSe in the mixture lies 29 meV per atom below a measured form, which is in space group Pnma (COD 1528768).", "The relaxed crystal is itself among the listed phases, one from Alexandria.", "No moments survive from a start with parallel spins.", "The band gap is indirect, from a point near k = (0.21, 0.4, 0.02) to a point near k = (0, 0.5, 0.45). The least direct gap lies at a point near k = (0, 0.5, 0.45). Here k is in the reciprocal axes of the conventional cell."]}, "run_times": {"relaxation_and_ground_state": ["The learned potential PET-MAD, first guess at the structure, which DFT may not use (16 atoms): 10 s on 4 vCPUs (Intel Xeon).", "r²SCAN+rVV10 single point (16 atoms, 24 k-points, spin-polarised): 16 s on 16 vCPUs (Intel Xeon).", "r²SCAN+rVV10 single point, 2 runs (16 atoms): 28 s (100 k-points) and 28 s (36 k-points) on 4 vCPUs.", "r²SCAN+rVV10 relaxation (16 atoms, 48 k-points, 7 steps): 14 s on 16 vCPUs (AMD EPYC).", "r²SCAN+rVV10 single point with band energies, 4 runs (16 atoms, 64 k-points): from 29 s (bands at 15 k-points) to 1.8 min (bands at 95 k-points) on 4 vCPUs, summing to 3.8 min.", "r²SCAN+rVV10 single point with band energies (16 atoms, 64 k-points, bands at 78 k-points): 81 s on 16 vCPUs (Intel Xeon).", "r²SCAN+rVV10+SOC single point with band energies (16 atoms, 36 k-points, bands at 15 k-points): 2.8 min on 4 vCPUs (Intel Xeon Platinum 8259CL).", "Together these used 60 vCPU-minutes."]}}